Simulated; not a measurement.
{"formula": "FeTa2S5", "space_group": "Cmcm", "property": "one free layer's structure and bands, and the energy to peel it off the crystal", "method": {"name": "r²SCAN+rVV10, with HSE06 for the gap that is marked so", "program": "dft", "known_error": "Layers with moments or a Hubbard U are all but untested against measurement, and in our tests of r²SCAN+rVV10 on others its exfoliation energies lay within the wide scatter of measurements for three crystals and 35% under the one measurement for a fourth, the gaps of 11 monolayers were on average a fifth narrower than tunnelling spectra give on a substrate (which itself narrows them), and the ionisation energies of three dichalcogenides were within 0.15 eV of the usual values on a substrate, so that with the narrow gaps their affinities came out 0.4 to 0.6 eV too large, while wide-gap BN's ionisation energy was 1.5 eV too small. Those tests were all without HSE06."}, "notes": ["The gap is called direct or indirect in the zone of the layer's magnetic cell.", "X lies along the layer's a, and Y along its b.", "The layer's other figures leave out spin–orbit coupling.", "The free layer keeps the order of spins that it has within the crystal, and no other was tried.", "The shortest contact between the crystal's layers is S–S.", "The layer was relaxed with about 14 Å of vacuum between its images, keeping its symmetry, and wasn't tested for distortions or unstable vibrations. Its cell is converged to about 0.3% by its stress, with any steps made between relaxations in fixed cells.", "The space group and the ground state are the bulk crystal's, as are the sizes of the errors in the later notes, though their warnings about the method hold for the layer too.", "The remaining notes are on the crystal's structure and ground state.", "r²SCAN+rVV10 can give a metal moments that are too large, or that the real one lacks, and can choose the wrong order."], "caution": "Some of these results are doubtful; see the notes after them.", "structure": {"free_layer": {"layer_group_in_its_standard_setting": "pmmn", "cell": {"a": 6.762, "b": 15.105, "gamma": 90.0}, "columns": ["element", "x", "y", "height_Å", "moment_within_its_sphere_μB"], "atoms": [["Fe", 0.375, 0.75, -0.884, 2.02], ["Fe", 0.875, 0.75, -0.884, -2.02], ["Fe", 0.125, 0.25, 0.884, 2.02], ["Fe", 0.625, 0.25, 0.884, -2.02], ["Ta", 0.125, 0.6051, -0.425, 0.0], ["Ta", 0.125, 0.8949, -0.425, 0.0], ["Ta", 0.625, 0.6051, -0.425, 0.0], ["Ta", 0.625, 0.8949, -0.425, 0.0], ["Ta", 0.375, 0.1051, 0.425, 0.0], ["Ta", 0.375, 0.3949, 0.425, 0.0], ["Ta", 0.875, 0.1051, 0.425, 0.0], ["Ta", 0.875, 0.3949, 0.425, 0.0], ["S", 0.375, 0.63, -2.153, 0.02], ["S", 0.375, 0.87, -2.153, 0.02], ["S", 0.875, 0.63, -2.153, -0.02], ["S", 0.875, 0.87, -2.153, -0.02], ["S", 0.125, 0.0539, -1.226, 0.0], ["S", 0.125, 0.4461, -1.226, 0.0], ["S", 0.625, 0.0539, -1.226, 0.0], ["S", 0.625, 0.4461, -1.226, 0.0], ["S", 0.375, 0.25, -0.657, 0.0], ["S", 0.875, 0.25, -0.657, 0.0], ["S", 0.125, 0.75, 0.657, 0.0], ["S", 0.625, 0.75, 0.657, 0.0], ["S", 0.375, 0.5539, 1.226, 0.0], ["S", 0.375, 0.9461, 1.226, 0.0], ["S", 0.875, 0.5539, 1.226, 0.0], ["S", 0.875, 0.9461, 1.226, 0.0], ["S", 0.125, 0.13, 2.153, 0.02], ["S", 0.125, 0.37, 2.153, 0.02], ["S", 0.625, 0.13, 2.153, -0.02], ["S", 0.625, 0.37, 2.153, -0.02]], "relaxed_in": "r²SCAN+rVV10"}, "bulk_crystal": {"cell": {"a": 3.374, "b": 12.4, "c": 15.11}, "sites": [["Fe", "4c", 0, 0.1869, 0.25], ["Ta", "8f", 0, 0.281, 0.6055], ["S", "4c", 0, 0.8106, 0.25], ["S", "8f", 0, 0.0802, 0.1328], ["S", "8f", 0, 0.3506, 0.0517]], "relaxed_in": "r²SCAN+rVV10", "starting_structure": "a guess, made by putting other elements into another crystal's structure, and relaxing or resizing it with learned potentials"}}, "values": {"exfoliation_energy_meV_per_Å2": 19.3, "exfoliation_energy_meV_per_atom": 62, "layer_band_gap_eV": 0.1, "layer_gap_is_direct": null, "layer_least_direct_gap_eV": 0.12, "layer_least_direct_gap_at": "a point 0.1 of the way from Γ to X", "layer_band_gap_hse06_eV": 0.0, "layer_band_gap_with_spin_orbit_eV": 0.09, "layer_ionisation_energy_eV": 5.6, "layer_electron_affinity_eV": 5.5, "layer_magnetic_order": "antiferromagnetic", "layer_thickness_between_outermost_nuclei_Å": 4.31, "layer_strain_when_freed_percent": {"least": 0.0, "greatest": 0.2}, "layer_spacing_in_the_crystal_Å": 6.2, "shortest_contact_between_layers_Å": 3.53}, "ground_state": {"method": "r²SCAN+rVV10", "program": "dft", "energy_above_hull_meV_per_atom": 60, "magnetic_order": "antiferromagnetic"}, "notes_on_the_results": {"notes": ["The layer's gap comes out indirect, with its valence top at X and its conduction bottom at Γ, but by under 0.1 eV, too little for the method to settle.", "In HSE06, by the DFT code, at the same positions and without spin–orbit coupling, the layer's gap is zero. The crystal's gap in HSE06 is zero.", "In the DFT code's r²SCAN+rVV10, the layer's gap is 0.09 eV with spin–orbit coupling and 0.10 eV without. The gaps alone don't show whether it has inverted the bands. The edges weren't searched for, so the gap with it may be narrower. The run with the coupling was started with the spins along the layer's normal.", "The cell given is the layer's magnetic one, with 2 times the area of its chemical cell.", "r²SCAN can give a metal moments that the real one lacks, so the layer's may be false, and so may the gap that it has with them.", "The remaining notes are on the crystal's structure and ground state.", "The ground state's bands, in r²SCAN+rVV10, touch or overlap only slightly, and that functional can close a real gap."]}, "run_times": {"this_property": ["r²SCAN+rVV10 single point, 10 runs (32 atoms, spin-polarised): from 27 s (10 k-points, cell with vacuum) to 3.4 min (396 k-points) on 16 vCPUs (AMD EPYC), summing to 24 min.", "r²SCAN+rVV10 relaxation in a fixed cell, 4 runs (32 atoms, 36 k-points, spin-polarised, cell with vacuum): from 67 s (4 steps) to 86 s (6 steps) on 16 vCPUs (AMD EPYC), summing to 5.0 min.", "r²SCAN+rVV10 single point with band energies, 7 runs (32 atoms, spin-polarised, cell with vacuum): from 43 s (8 k-points, bands at 14 k-points) to 2.6 min (10 k-points, bands at 69 k-points) on 16 vCPUs (AMD EPYC), summing to 11 min.", "HSE06 single point with band energies, 4 runs (32 atoms, spin-polarised): from 72 s (20 k-points, bands at 5 k-points) to 1.8 min (4 k-points, bands at 2 k-points, cell with vacuum) on 32 vCPUs (AMD EPYC), summing to 6.3 min.", "PBEsol+U single point, 4 runs (32 atoms, spin-polarised): from 12 s (6 k-points) to 27 s (3 k-points, cell with vacuum) on 4 vCPUs (AMD EPYC), summing to 83 s.", "PBEsol+U search for the lowest filling of the orbitals (32 atoms, 3 k-points, spin-polarised, cell with vacuum, light settings): 8.6 min on 16 vCPUs (AMD EPYC).", "PBEsol+U search for the lowest filling of the orbitals (32 atoms, 6 k-points, spin-polarised, light settings): 16 min on 4 vCPUs (AMD EPYC).", "r²SCAN+rVV10+SOC single point with band energies (32 atoms, 8 k-points, bands at 14 k-points, cell with vacuum): 2.4 min on 16 vCPUs (AMD EPYC).", "Together these used 18 vCPU-hours."]}}